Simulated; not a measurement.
{"formula": "Ba2Au4BiSb3", "space_group": "P-4m2", "property": "relaxed structure and formation energy", "method": {"name": "r²SCAN+rVV10", "program": "dft"}, "notes": ["A learned potential took the relaxation's first steps, and DFT finished it. No distortion of lower symmetry was looked for, except any that an order of spins or orbitals brings, so the crystal may be unstable against one.", "The values with spin–orbit coupling rest on a further run, with no atom moved. All the others leave it out.", "The hull is built from a list of measured and predicted phases of these elements, in the same method. Most of those were relaxed by a learned potential and then loosely by DFT, which in a few left the potential's cell as it was.", "In our tests the cohesive energies of 22 transition metals missed by 0.4 eV per atom on average, and a compound carries its elements' errors in proportion.", "Without spin–orbit coupling, which lowers free atoms of Tl, Pb, Bi and Po, the cohesive energy is too high.", "The states at the Fermi level are averaged over about 0.1 eV.", "A label such as Au1 counts that element's sites, in the structure's order.", "The formation energy is relative to bcc Ba, fcc Au, rhombohedral Bi and rhombohedral Sb.", "Our list of phases has no other structure of this formula, so none was compared."], "structure": {"cell": {"a": 4.904, "c": 11.173}, "sites": [["Ba", "2g", 0, 0.5, 0.2351], ["Au", "1a", 0, 0, 0], ["Au", "1b", 0.5, 0.5, 0], ["Au", "2g", 0, 0.5, 0.6369], ["Bi", "1c", 0.5, 0.5, 0.5], ["Sb", "1d", 0, 0, 0.5], ["Sb", "2g", 0, 0.5, 0.8763]], "relaxed_in": "r²SCAN+rVV10", "before_relaxation": {"source": "a calculated one from the Alexandria database", "space_group": "P-4m2", "cell": {"a": 5.005, "c": 11.253}, "sites": [["Ba", "2g", 0, 0.5, 0.235], ["Au", "1a", 0, 0, 0], ["Au", "1b", 0.5, 0.5, 0], ["Au", "2g", 0, 0.5, 0.6365], ["Bi", "1c", 0.5, 0.5, 0.5], ["Sb", "1d", 0, 0, 0.5], ["Sb", "2g", 0, 0.5, 0.878]]}}, "values": {"formation_energy_eV_per_atom": -0.648, "energy_above_hull_meV_per_atom": 9, "cohesive_energy_eV_per_atom": 3.71, "band_gap_eV": 0.0, "states_at_fermi_level_per_eV_per_atom": 0.4, "unenhanced_sommerfeld_coefficient_mJ_per_K2_per_mol_of_atoms": 0.95, "density_g_per_cm3": 10.12, "volume_Å3_per_atom": 26.87, "magnetic_order": "none", "formation_energy_with_spin_orbit_eV_per_atom": -0.644, "band_gap_with_spin_orbit_eV": 0.0, "states_at_fermi_level_with_spin_orbit_per_eV_per_atom": 0.4, "dimensions_of_bonding": 3, "is_polar": false, "nearest_neighbours_Å": {"Au–Sb": 2.68, "Au–Bi": 2.89, "Ba–Au": 3.59}, "neighbours": {"Ba": "8 Au (4 at 3.59 and 4 at 3.75 Å), 6 Sb (4 at 3.68 and 2 at 3.84 Å) and 2 Bi at 3.84 Å [1 more Sb at 4.01 Å]", "Au1 and Au2": "4 Sb at 2.81 Å, 4 Au at 3.47 Å and 4 Ba at 3.59 Å", "Au3": "3 Sb (1 at 2.68 and 2 at 2.89 Å), 2 Bi at 2.89 Å and 4 Ba at 3.75 Å", "Bi": "4 Au at 2.89 Å, 4 Sb at 3.47 Å and 4 Ba at 3.84 Å [distorted cuboctahedron]", "Sb1": "4 Au at 2.89 Å, 4 Bi at 3.47 Å and 4 Ba at 3.84 Å [distorted cuboctahedron]", "Sb2": "5 Au (1 at 2.68 and 4 at 2.81 Å) and 4 Ba at 3.68 Å [1 more Ba at 4.01 Å]"}, "lowest_mixture_of_other_formulas": [{"formula": "BaAu2Sb2", "space_group": "P2_1/m", "share_of_atoms": 0.5, "formation_energy_eV_per_atom": -0.668, "structure_is_from": "the Materials Project"}, {"formula": "BaAu2BiSb", "space_group": "P2_1/m", "share_of_atoms": 0.5, "formation_energy_eV_per_atom": -0.646, "structure_is_from": "OQMD"}], "energy_above_that_mixture_meV_per_atom": 9}, "notes_on_the_results": {"notes": ["The relaxed crystal is itself among the listed phases, one from Alexandria.", "No lower state came from starting with parallel spins."], "on_the_method": {"known_error": "On compounds with a large volume per atom in our tests, it missed measured formation enthalpies by 0.06 eV per atom and volumes by 1.7% on average. Its competing phases and elements may have used any of our builds. Put on one zero, their energies agreed within 0.13 meV per atom in nine of ten, but about one magnetic run in fifty ended in another state."}}, "run_times": {"relaxation_and_ground_state": ["The learned potential PET-MAD, first guess at the structure, which DFT may not use (10 atoms): 12 s on 4 vCPUs (AMD EPYC).", "r²SCAN+rVV10 single point, 5 runs (10 atoms): from 14 s (32 k-points, spin-polarised) to 28 s (128 k-points, spin-polarised, light settings) on 4 vCPUs (AMD EPYC), summing to 1.8 min.", "r²SCAN+rVV10 relaxation, 2 runs (10 atoms, 5 steps): 13 s (144 k-points) and 21 s (300 k-points) on 16 vCPUs (AMD EPYC).", "r²SCAN+rVV10 single point with band energies (10 atoms, 192 k-points, bands at 104 k-points): 17 s on 16 vCPUs (AMD EPYC).", "r²SCAN+rVV10 single point with density of states (10 atoms, 72 k-points, 576-point k-mesh for the density of states): 12 s on 16 vCPUs (Intel Xeon).", "r²SCAN+rVV10+SOC single point with density of states (10 atoms, 72 k-points, 576-point k-mesh for the density of states): 40 s on 16 vCPUs (AMD EPYC).", "Together these used 35 vCPU-minutes."]}}